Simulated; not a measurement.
{"material": "amorphous Si₅₄Ba₂₃Zr₂₃ oxynitride with 40% N", "family": "silicate glasses and oxynitrides", "design": {"base": "Si", "second": "Zr", "second_percent": 23, "third": "Ba", "third_percent": 23, "fourth": null, "fourth_percent": 0, "nitrogen": 40}, "nominal_atomic_percent": {"Ba": 9.29, "N": 23.84, "O": 35.76, "Si": 21.82, "Zr": 9.29}, "method": "One cell of this glass, which learned potentials quenched from the melt and DFT then relaxed. One cell's values scatter about the glass's. Springs kept the hot anions from pairing. So fast a quench leaves more disorder than a real glass has, and the composition may really crystallise or unmix. VASP then calculated the cells in r²SCAN+rVV10 at one k-point, without spin. A cell counts as relaxed if no force is over 0.15 eV/Å. A learned potential proposes how the ions follow a strain or a field, and directions in which it slides are pinned. That can leave one cell's modulus a fifth too high. The moduli are Voigt's averages, an upper bound. Neighbours are counted within 1.32 times the cation's usual distance to its three nearest anions, and their means are over the cations. The mean bond length averages each kind of bond's median. The formation energy is from the elements' crystals and molecules, whose runs had their own cutoff and k-meshes, with no correction. The electrons' responses are plain r²SCAN's. The spectrum is of independent electrons on a finer mesh, with the empty bands raised by HSE06's shift. Tauc's line is fitted where α is 30,000 to 200,000 per cm, and no gap is given where it ends well below the cells' lowest transitions. The index is at 633 nm, from ε∞ in a finite field, with that spectrum's dispersion.", "check_against_measurements": {"summary": "Against measurements on dense films and bulk glasses of oxides and oxynitrides, this method's mean error, and its root-mean-square error in a change, were: density 1% low and 5% (45 cases); Young's modulus 18% low and 21% (29 cases); index 1% high and 3% (34 cases); dielectric constant κ 3% low and 37% (76 cases); Tauc gap 13% low and 23% (31 cases, and 1 with no value). Over amorphous materials of all sorts, they were 1% high and 2% for 50 bond lengths, and 1% high and 13% for 53 coordination numbers. No formation energy or thermal conductivity was compared.", "properties": {"density": {"bar": "met", "least_change_taken_as_resolved": "12%"}, "Young's modulus": {"bar": "missed, with an error in a change of 21% (23% among films), against a bar of 11% and 64% for predicting no change", "least_change_taken_as_resolved": "26%"}, "refractive index": {"bar": "missed, with an error in a change of 4.1% among films, against a bar of 3.5% and 19% for predicting no change", "least_change_taken_as_resolved": "7%"}, "dielectric constant κ": {"bar": "missed, with an error in a change of 37% (45% among films), against a bar of 15% and 90% for predicting no change", "least_change_taken_as_resolved": "45%"}, "Tauc gap": {"bar": "missed, with an error in a change of 23%, against a bar of 9% and 39% for predicting no change", "least_change_taken_as_resolved": "26%"}, "mean bond length": {"bar": "missed, with an error in a change of 2.7% among films, against a bar of 2% and 22% for predicting no change", "least_change_taken_as_resolved": "4%"}, "mean coordination number": {"bar": "missed, with an error in a change of 13% (15% among films), against a bar of 10% and 69% for predicting no change", "least_change_taken_as_resolved": "17%"}}}, "atoms_in_the_cell": {"Ba": 9, "N": 24, "O": 35, "Si": 22, "Zr": 9}, "density_g_per_cm3": 4.177, "youngs_modulus_gpa": 111.833, "mean_coordination": 5.225, "mean_bond_length_angstrom": 2.19, "formation_energy_ev_per_atom": -2.393, "static_dielectric_constant": 12.629, "refractive_index": 1.953, "tauc_gap_ev": 3.643, "bulk_modulus_gpa": 78.982, "shear_modulus_gpa": 44.237, "electronic_dielectric_constant": 3.679, "hse06_gap_between_levels_at_gamma_ev": 3.52, "failures": [], "structure_from_the_learned_potential": {"cubic_cell_side_angstrom": 11.256, "positions_angstrom": {"Ba": [[2.403, 10.352, 8.933], [0.603, 6.147, 10.964], [9.275, 5.362, 2.967], [9.895, 2.449, 9.019], [3.794, 1.4, 5.674], [6.881, 0.887, 6.962], [8.342, 8.296, 1.157], [8.679, 0.544, 2.969], [1.632, 4.706, 5.4]], "N": [[6.083, 1.693, 4.066], [4.156, 7.962, 8.566], [5.811, 1.5, 10.522], [5.526, 5.497, 8.058], [2.699, 7.364, 0.287], [1.324, 3.269, 9.707], [9.079, 0.093, 8.291], [5.426, 4.218, 3.51], [9.257, 1.16, 5.512], [2.893, 5.515, 9.066], [1.172, 7.82, 8.633], [5.164, 6.057, 10.831], [4.517, 2.457, 1.59], [3.148, 6.756, 6.586], [6.064, 7.913, 6.796], [10.707, 2.881, 3.741], [2.535, 8.913, 2.686], [4.422, 3.512, 9.867], [9.452, 8.086, 8.903], [10.768, 7.684, 1.717], [8.079, 5.501, 7.181], [7.085, 3.127, 8.432], [10.143, 3.616, 6.487], [0.078, 11.238, 2.076]], "O": [[7.061, 5.862, 1.616], [3.998, 9.793, 0.653], [10.679, 5.93, 7.86], [3.794, 5.142, 1.65], [0.496, 0.829, 10.622], [6.18, 3.626, 6.032], [1.231, 2.689, 1.119], [2.99, 1.385, 10.802], [0.639, 11.145, 6.99], [6.8, 8.996, 8.968], [1.394, 9.756, 0.221], [4.168, 0.14, 3.207], [6.925, 9.449, 3.041], [10.577, 8.322, 6.609], [2.836, 3.254, 7.319], [7.771, 6.365, 10.39], [2.526, 9.847, 5.681], [8.283, 1.512, 0.51], [10.161, 6.039, 5.37], [4.915, 10.529, 7.701], [2.767, 3.228, 3.483], [7.315, 10.413, 11.04], [7.11, 6.583, 4.333], [3.526, 6.229, 4.036], [9.346, 8.212, 4.186], [8.16, 3.455, 4.371], [4.949, 8.465, 4.274], [7.995, 9.902, 5.972], [1.609, 0.878, 4.683], [6.133, 0.323, 1.66], [10.096, 10.145, 11.066], [4.986, 7.519, 1.752], [0.764, 7.585, 4.496], [11.184, 10.124, 4.74], [6.871, 3.967, 10.992]], "Si": [[9.693, 5.18, 6.738], [9.66, 2.745, 5.113], [6.764, 4.408, 7.378], [6.727, 5.545, 0.078], [6.504, 3.283, 4.43], [5.423, 9.051, 8.033], [1.217, 10.782, 5.506], [10.864, 7.589, 8.084], [10.511, 7.636, 5.136], [6.979, 0.663, 0.237], [1.494, 2.126, 10.899], [6.231, 3.01, 9.822], [2.644, 8.912, 0.94], [0.142, 10.853, 0.447], [4.027, 3.791, 2.591], [5.228, 1.267, 2.678], [2.633, 7.098, 8.243], [4.533, 5.254, 9.497], [4.761, 6.874, 7.213], [4.358, 2.187, 11.155], [2.612, 3.79, 8.799], [4.048, 6.563, 0.768]], "Zr": [[5.436, 6.266, 3.343], [4.9, 9.631, 2.466], [8.722, 9.978, 9.589], [2.919, 8.033, 4.619], [0.925, 1.831, 2.956], [0.365, 9.029, 2.805], [7.124, 8.529, 4.861], [7.671, 7.125, 8.505], [9.817, 10.766, 6.426]]}}, "structure_relaxed_by_dft": {"cubic_cell_side_angstrom": 11.239, "positions_angstrom": {"Ba": [[2.406, 10.342, 8.932], [0.598, 6.172, 10.925], [9.326, 5.237, 2.869], [9.91, 2.457, 8.943], [3.813, 1.356, 5.721], [6.886, 0.886, 6.951], [8.342, 8.257, 1.204], [8.656, 0.486, 2.968], [1.626, 4.698, 5.379]], "N": [[6.065, 1.681, 4.076], [4.157, 7.94, 8.548], [5.781, 1.472, 10.507], [5.521, 5.479, 8.039], [2.706, 7.369, 0.258], [1.296, 3.271, 9.69], [9.088, 0.074, 8.3], [5.429, 4.219, 3.507], [9.238, 1.147, 5.508], [2.883, 5.51, 9.046], [1.167, 7.834, 8.604], [5.164, 6.044, 10.805], [4.504, 2.46, 1.596], [3.136, 6.756, 6.565], [6.053, 7.899, 6.778], [10.698, 2.882, 3.726], [2.52, 8.9, 2.675], [4.404, 3.498, 9.845], [9.44, 8.048, 8.9], [10.798, 7.618, 1.705], [8.077, 5.486, 7.189], [7.083, 3.109, 8.43], [10.135, 3.62, 6.443], [0.09, 11.219, 2.099]], "O": [[7.037, 5.839, 1.624], [3.973, 9.801, 0.64], [10.71, 5.923, 7.78], [3.794, 5.147, 1.639], [0.466, 0.835, 10.617], [6.192, 3.618, 6.027], [1.188, 2.715, 1.126], [2.959, 1.393, 10.802], [0.643, 11.125, 7.015], [6.796, 8.973, 8.947], [1.375, 9.744, 0.208], [4.127, 0.15, 3.222], [6.921, 9.458, 3.023], [10.525, 8.313, 6.584], [2.806, 3.251, 7.301], [7.793, 6.318, 10.392], [2.548, 9.859, 5.69], [8.245, 1.504, 0.538], [10.08, 6.048, 5.303], [4.91, 10.515, 7.679], [2.762, 3.245, 3.48], [7.277, 10.374, 11.047], [7.145, 6.594, 4.302], [3.559, 6.246, 4.015], [9.363, 8.283, 4.14], [8.156, 3.434, 4.352], [4.95, 8.498, 4.28], [7.98, 9.878, 5.982], [1.611, 0.919, 4.725], [6.087, 0.317, 1.671], [10.049, 10.127, 11.1], [4.99, 7.529, 1.737], [0.773, 7.572, 4.513], [11.194, 10.12, 4.751], [6.842, 3.937, 10.995]], "Si": [[9.675, 5.18, 6.691], [9.649, 2.726, 5.09], [6.764, 4.393, 7.378], [6.715, 5.518, 0.082], [6.498, 3.273, 4.421], [5.415, 9.03, 8.013], [1.229, 10.784, 5.524], [10.844, 7.577, 8.052], [10.482, 7.636, 5.101], [6.94, 0.647, 0.253], [1.462, 2.136, 10.893], [6.216, 2.982, 9.813], [2.624, 8.902, 0.933], [0.132, 10.84, 0.462], [4.027, 3.801, 2.591], [5.196, 1.271, 2.692], [2.623, 7.092, 8.223], [4.522, 5.242, 9.473], [4.752, 6.859, 7.191], [4.339, 2.183, 11.145], [2.587, 3.792, 8.786], [4.049, 6.568, 0.754]], "Zr": [[5.469, 6.261, 3.314], [4.881, 9.64, 2.445], [8.702, 9.949, 9.605], [2.935, 8.029, 4.626], [0.946, 1.825, 2.965], [0.362, 9.001, 2.81], [7.098, 8.533, 4.845], [7.656, 7.096, 8.512], [9.807, 10.733, 6.429]]}}, "run_times": ["melt and quench on the learned potential PET-MAD-S 1.6 (with VASP's single points, to correct its pressure), 6 runs (99 to 102 atoms): 7,110 to 8,377 s each on 4 vCPUs (AMD EPYC).", "r²SCAN+rVV10 relaxation in VASP, 6 runs (99 to 102 atoms): 477 to 1,434 s each on 16 vCPUs (AMD EPYC, Intel Xeon).", "r²SCAN response to a field in VASP, 4 runs (99 to 102 atoms): 833 to 2,548 s each on 16 vCPUs (AMD EPYC, Intel Xeon).", "r²SCAN+rVV10 force constants in VASP, 4 runs (99 to 102 atoms): 375 to 660 s each on 16 vCPUs (AMD EPYC, Intel Xeon).", "r²SCAN+rVV10 elastic constants in VASP, 6 runs (99 to 102 atoms): 794 to 1,324 s each on 16 vCPUs (AMD EPYC, Intel Xeon).", "HSE06 levels in VASP, 4 runs (99 to 102 atoms): 221 to 475 s each on 16 vCPUs (AMD EPYC, Intel Xeon).", "r²SCAN optical spectrum in VASP, 4 runs (99 to 102 atoms): 635 to 1,166 s each on 16 vCPUs (AMD EPYC)."]}